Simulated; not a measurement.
{"formula": "FePdO4", "space_group": "I4_1md", "property": "orbital make-up of the electronic states", "method": {"name": "r²SCAN+U (U = 2.5 eV on Fe), with Löwdin's projections of the states", "program": "our DFT code", "known_error": "In our tests on eleven compounds of Cr to Ni, VASP's U, which acts on other orbitals than our DFT code's, gave the d states 1 to 9 points more of the valence edge, in one made the lowest empty state another band's, and moved the d states' centre up by up to 0.4 eV and the anion's p down by up to 0.6 in the five where those were compared, while another choice of orbitals often changes a share by 10 to 60% of itself."}, "notes": ["Our DFT code projects the states on free atoms' orbitals, made orthogonal by Löwdin's method, and our own script averages over energy, so counts and shares are approximate.", "A shell's centre is the mean energy of the middle 80% of its filled states, over all its element's atoms, and its marks are the means around their 10% and 90% points. Its count includes its share of the bonds, so a formally empty shell has one too.", "What a shell has below the lowest energy that is counted, as in the 2s bands of N, O and F, is left out, so its count can be short.", "Energies are from the Fermi level, and states are counted down to −12 eV. A shell may have gaps between its marks, so its centre is a mean and needn't be a level. Weight in a distant band can pull a mark far out, and the centre too.", "The U lowers the filled states of the shell that it acts on and raises the empty ones, so these figures depend on its size.", "Densities of states are of both spins, and are converged to about 5%, except beside narrow peaks and in dips. Those at the Fermi level are averaged over about 0.1 eV, so beside a steep edge they take in its tail.", "The rest of the states lies in shells that aren't named, such as most elements' outer s, or in no orbital, as between the atoms. Most metals' empty p shells aren't projected on, so their neighbours' counts and shares take in part of that weight.", "The remaining notes are on the crystal's structure and ground state.", "r²SCAN+U can choose the wrong magnetic order, or give one to a crystal that really has none."], "caution": "The crystal's structure or ground state is in some doubt; see the notes after the results.", "values": {"filled_shells": {"Fe 3d": {"electrons_per_atom": 5.6, "centre_eV": -6.09, "lower_mark_eV": -7.8, "upper_mark_eV": -2.2}, "Pd 4d": {"electrons_per_atom": 7.8, "centre_eV": -4.14, "lower_mark_eV": -6.9, "upper_mark_eV": -1.0}, "O 2p": {"electrons_per_atom": 4.9, "centre_eV": -3.44, "lower_mark_eV": -6.8, "upper_mark_eV": -0.8}}, "states_at_the_fermi_level_per_eV_per_atom": 0.23, "mean_states_per_eV_per_atom_in_ranges_from_the_fermi_level": {"−1.5 to 0 eV": 0.66, "−0.3 to 0 eV": 0.43, "0 to 0.3 eV": 0.26, "0 to 1.5 eV": 0.24}, "shares_at_the_fermi_level_percent": {"O 2p": 68, "Pd 4d": 16, "Fe 3d": 12, "the rest": 4}, "states_at_the_fermi_level_per_eV_per_atom_of_its_element": {"Fe 3d": 0.16, "Pd 4d": 0.23, "O 2p": 0.24}}, "structure": {"cell": {"a": 6.378, "c": 6.06}, "sites": [["Fe", "4a", 0, 0, 0], ["Pd", "4a", 0, 0, 0.4964], ["O", "8b", 0, 0.1914, 0.7552], ["O", "8b", 0, 0.1921, 0.2384]], "relaxed_in": "r²SCAN+U (U = 2.5 eV on Fe)", "starting_structure": "a calculated one from the Alexandria database"}, "ground_state": {"method": "r²SCAN+U", "program": "our DFT code", "energy_above_hull_meV_per_atom": 95, "magnetic_order": "ferromagnetic"}, "notes_on_the_results": {"notes": ["Within 1.5 eV of the Fermi level the density of states, per eV and atom and averaged over about 0.1 eV, is highest (0.98) at −0.35 eV. It stays above half of that from −0.58 to −0.18 eV. Within 1.5 eV of the Fermi level it is lowest (0.13) at +0.65 eV.", "The remaining notes are on the crystal's structure and ground state.", "The electrons with a U may settle in several states, and this is the lowest that a search found in this cell.", "The crystal comes out as a metal with its U, which suits insulators: a U favours moments, and an order of charges or orbitals that would open a gap can be missed."]}, "run_times": {"this_property": ["Our DFT code, r²SCAN+U single point with density of states (12 atoms, 8×8×8 k-mesh, 15×15×15 k-mesh for the density of states, spin-polarised): 67 s on 16 vCPUs (AMD EPYC)."]}}